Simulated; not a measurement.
{"series": "Responses to fields and strains: Hf0.5Zr0.5O2 with 2 X on cation sites, in a cell of 32 formula units, as a (111) film at -1% strain", "what_changes": "the element X", "about": "These values are gathered from the members' own records, and the series may have further members that aren't given here. A pair of members is compared in the methods that have both. The methods disagree on it if two put it in opposite orders, each by more than any stated margin, and it's otherwise too close to tell if one is within that margin. Signs are counted likewise. A percentage is null where the mean size is within the margin. Agreement between methods doesn't show that they're right.", "quantities": [{"quantity": "the polar phase's static permittivity normal to the film", "methods_and_checks": ["DFT, for one domain at 0 K, from structures that the learned potential PET-MAD proposed. Each functional has its own relaxations. Against measurements, the static permittivity of stress-free cells in r²SCAN+rVV10 had errors of −31 to +145% (8 values) in HfO2 and its alloys and −11 to +27% (6 values) in ZrO2 and its alloys."], "members": [{"member": "Si", "r²SCAN+rVV10": 26.2, "r²SCAN": 27.5, "PBEsol": 27.7, "LDA": 26.8}, {"member": "Ge", "r²SCAN+rVV10": 25.5, "r²SCAN": 26.6, "PBEsol": 26.7, "LDA": 24.4}, {"member": "Ce", "r²SCAN+rVV10": 24.3, "r²SCAN": 25.1, "PBEsol": 25.7, "LDA": 24.2}, {"member": "Ti", "r²SCAN+rVV10": 24.7, "r²SCAN": 25.7, "PBEsol": 26.2, "LDA": 24.4}], "agreement": {"margin": 0.3, "all methods": {"on_each_member's_sign": {"agree": 4, "disagree": 0}, "on_each_pair's_order": {"agree": 3, "disagree": 0, "too_close_to_tell": 3}}, "r²SCAN against r²SCAN+rVV10": {"on_each_member's_sign": {"agree": 4, "disagree": 0}, "on_each_pair's_order": {"agree": 6, "disagree": 0}, "mean_difference": 1.05, "mean_absolute_difference_as_percent_of_the_mean_size": 4.2, "mean_absolute_difference_in_changes_between_members_as_percent_of_their_mean_size": 24.6}, "PBEsol against r²SCAN+rVV10": {"on_each_member's_sign": {"agree": 4, "disagree": 0}, "on_each_pair's_order": {"agree": 6, "disagree": 0}, "mean_difference": 1.4, "mean_absolute_difference_as_percent_of_the_mean_size": 5.6, "mean_absolute_difference_in_changes_between_members_as_percent_of_their_mean_size": 15.4}, "LDA against r²SCAN+rVV10": {"on_each_member's_sign": {"agree": 4, "disagree": 0}, "on_each_pair's_order": {"agree": 3, "disagree": 0, "too_close_to_tell": 3}, "mean_difference": -0.225, "mean_absolute_difference_as_percent_of_the_mean_size": 2.1, "mean_absolute_difference_in_changes_between_members_as_percent_of_their_mean_size": 81.5}}}, {"quantity": "the polar phase's e33, in C/m²", "methods_and_checks": ["DFT, for one domain at 0 K, from structures that the learned potential PET-MAD proposed. Each functional has its own relaxations. Signs are for an axis along the polarisation, as counted from the fluorite structure. This quantity wasn't checked against measurements in HfO2 or ZrO2."], "members": [{"member": "Si", "r²SCAN+rVV10": -2.18, "r²SCAN": -2.22, "PBEsol": -2.03, "LDA": -2.14}, {"member": "Ge", "r²SCAN+rVV10": -2.02, "r²SCAN": -1.9, "PBEsol": -1.91, "LDA": -2.07}, {"member": "Ce", "r²SCAN+rVV10": -1.72, "r²SCAN": -1.51, "PBEsol": -1.62, "LDA": -1.86}, {"member": "Ti", "r²SCAN+rVV10": -1.79, "r²SCAN": -1.71, "PBEsol": -1.68, "LDA": -1.85}], "agreement": {"margin": 0.015, "all methods": {"on_each_member's_sign": {"agree": 4, "disagree": 0}, "on_each_pair's_order": {"agree": 5, "disagree": 0, "too_close_to_tell": 1}}, "r²SCAN against r²SCAN+rVV10": {"on_each_member's_sign": {"agree": 4, "disagree": 0}, "on_each_pair's_order": {"agree": 6, "disagree": 0}, "mean_difference": 0.0925, "mean_absolute_difference_as_percent_of_the_mean_size": 5.8, "mean_absolute_difference_in_changes_between_members_as_percent_of_their_mean_size": 49.1}, "PBEsol against r²SCAN+rVV10": {"on_each_member's_sign": {"agree": 4, "disagree": 0}, "on_each_pair's_order": {"agree": 6, "disagree": 0}, "mean_difference": 0.118, "mean_absolute_difference_as_percent_of_the_mean_size": 6.1, "mean_absolute_difference_in_changes_between_members_as_percent_of_their_mean_size": 9.3}, "LDA against r²SCAN+rVV10": {"on_each_member's_sign": {"agree": 4, "disagree": 0}, "on_each_pair's_order": {"agree": 5, "disagree": 0, "too_close_to_tell": 1}, "mean_difference": -0.0525, "mean_absolute_difference_as_percent_of_the_mean_size": 3.8, "mean_absolute_difference_in_changes_between_members_as_percent_of_their_mean_size": 34.2}}}, {"quantity": "the polar phase's d33 with its plane clamped, in pm/V", "methods_and_checks": ["DFT, for one domain at 0 K, from structures that the learned potential PET-MAD proposed. Each functional has its own relaxations. Signs are for an axis along the polarisation, as counted from the fluorite structure. This quantity wasn't checked against measurements in HfO2 or ZrO2."], "members": [{"member": "Si", "r²SCAN+rVV10": -5.45, "r²SCAN": -8.45, "PBEsol": -4.65, "LDA": -2.81}, {"member": "Ge", "r²SCAN+rVV10": -5.6, "r²SCAN": -7.14, "PBEsol": -5.27, "LDA": -3.35}, {"member": "Ce", "r²SCAN+rVV10": -3.13, "r²SCAN": -3.41, "PBEsol": -3.03, "LDA": -2.64}, {"member": "Ti", "r²SCAN+rVV10": -2.24, "r²SCAN": -2.66, "PBEsol": -2.02, "LDA": -1.71}], "agreement": {"margin": 0.05, "all methods": {"on_each_member's_sign": {"agree": 4, "disagree": 0}, "on_each_pair's_order": {"agree": 5, "disagree": 1}}, "r²SCAN against r²SCAN+rVV10": {"on_each_member's_sign": {"agree": 4, "disagree": 0}, "on_each_pair's_order": {"agree": 5, "disagree": 1}, "mean_difference": -1.31, "mean_absolute_difference_as_percent_of_the_mean_size": 31.9, "mean_absolute_difference_in_changes_between_members_as_percent_of_their_mean_size": 74.8}, "PBEsol against r²SCAN+rVV10": {"on_each_member's_sign": {"agree": 4, "disagree": 0}, "on_each_pair's_order": {"agree": 6, "disagree": 0}, "mean_difference": 0.363, "mean_absolute_difference_as_percent_of_the_mean_size": 8.8, "mean_absolute_difference_in_changes_between_members_as_percent_of_their_mean_size": 17.8}, "LDA against r²SCAN+rVV10": {"on_each_member's_sign": {"agree": 4, "disagree": 0}, "on_each_pair's_order": {"agree": 6, "disagree": 0}, "mean_difference": 1.48, "mean_absolute_difference_as_percent_of_the_mean_size": 36.0, "mean_absolute_difference_in_changes_between_members_as_percent_of_their_mean_size": 65.9}}}, {"quantity": "the tetragonal phase's static permittivity normal to the film, with its fourfold axis at about 55° to the film's normal", "methods_and_checks": ["DFT, for one domain at 0 K, from structures that the learned potential PET-MAD proposed. Each functional has its own relaxations. Against measurements, the static permittivity of stress-free cells in r²SCAN+rVV10 had errors of −31 to +145% (8 values) in HfO2 and its alloys and −11 to +27% (6 values) in ZrO2 and its alloys."], "members": [{"member": "Si", "note": "In every method the tetragonal cell has distorted with the cell's own period, and only 50 to 57% of the Hf and Zr that could have eight bonds keep them. That can halve its permittivity.", "r²SCAN+rVV10": 48.9, "r²SCAN": 49.3, "PBEsol": 55.4, "LDA": 43.1}, {"member": "Ge", "note": "In every method the tetragonal cell has distorted with the cell's own period, and only 43 to 57% of the Hf and Zr that could have eight bonds keep them. That can halve its permittivity.", "r²SCAN+rVV10": 33.3, "r²SCAN": 28.3, "PBEsol": 34.0, "LDA": 37.1}, {"member": "Ce", "r²SCAN+rVV10": 120.0, "r²SCAN": 2042.9, "PBEsol": 112.1, "LDA": 57.9}, {"member": "Ti", "note": "In every method the tetragonal cell has distorted with the cell's own period, and only 30 to 67% of the Hf and Zr that could have eight bonds keep them. That can halve its permittivity.", "r²SCAN+rVV10": 29.8, "r²SCAN": 25.7, "PBEsol": 30.5, "LDA": 35.3}], "agreement": {"margin": 0.6, "all methods": {"on_each_member's_sign": {"agree": 4, "disagree": 0}, "on_each_pair's_order": {"agree": 6, "disagree": 0}}, "r²SCAN against r²SCAN+rVV10": {"on_each_member's_sign": {"agree": 4, "disagree": 0}, "on_each_pair's_order": {"agree": 6, "disagree": 0}, "mean_difference": 479.0, "mean_absolute_difference_as_percent_of_the_mean_size": 832.9, "mean_absolute_difference_in_changes_between_members_as_percent_of_their_mean_size": 2022.4}, "PBEsol against r²SCAN+rVV10": {"on_each_member's_sign": {"agree": 4, "disagree": 0}, "on_each_pair's_order": {"agree": 6, "disagree": 0}, "mean_difference": 0.0, "mean_absolute_difference_as_percent_of_the_mean_size": 6.8, "mean_absolute_difference_in_changes_between_members_as_percent_of_their_mean_size": 15.1}, "LDA against r²SCAN+rVV10": {"on_each_member's_sign": {"agree": 4, "disagree": 0}, "on_each_pair's_order": {"agree": 6, "disagree": 0}, "mean_difference": -14.6, "mean_absolute_difference_as_percent_of_the_mean_size": 33.3, "mean_absolute_difference_in_changes_between_members_as_percent_of_their_mean_size": 74.2}}}, {"quantity": "the monoclinic phase's static permittivity normal to the film, with its long axis (when stress-free) at about 55° to the film's normal, its twofold axis at about 55° to the film's normal and the normal within its acute angle", "methods_and_checks": ["DFT, for one domain at 0 K, from structures that the learned potential PET-MAD proposed. Each functional has its own relaxations. Against measurements, the static permittivity of stress-free cells in r²SCAN+rVV10 had errors of −31 to +145% (8 values) in HfO2 and its alloys and −11 to +27% (6 values) in ZrO2 and its alloys."], "members": [{"member": "Si", "note": "In every method the monoclinic cell lies 32 to 36% of the way from the pure phase to the tetragonal phase, so its permittivity can be far from an undistorted one's.", "r²SCAN+rVV10": 20.9, "r²SCAN": 21.0, "PBEsol": 21.4, "LDA": 20.6}, {"member": "Ge", "note": "In every method the monoclinic cell lies 26 to 32% of the way from the pure phase to the polar phase or the tetragonal phase, so its permittivity can be far from an undistorted one's.", "r²SCAN+rVV10": 21.6, "r²SCAN": 21.1, "PBEsol": 22.2, "LDA": 21.1}, {"member": "Ce", "note": "In every method the monoclinic cell lies 36 to 42% of the way from the pure phase to the tetragonal phase, so its permittivity can be far from an undistorted one's.", "r²SCAN+rVV10": 25.2, "r²SCAN": 24.6, "PBEsol": 25.4}, {"member": "Ti", "note": "In every method the monoclinic cell lies 29 to 33% of the way from the pure phase to the tetragonal phase, so its permittivity can be far from an undistorted one's.", "r²SCAN+rVV10": 21.3, "r²SCAN": 21.6, "PBEsol": 22.2, "LDA": 21.6}], "agreement": {"margin": 0.2, "all methods": {"on_each_member's_sign": {"agree": 4, "disagree": 0}, "on_each_pair's_order": {"agree": 4, "disagree": 1, "too_close_to_tell": 1}}, "r²SCAN against r²SCAN+rVV10": {"on_each_member's_sign": {"agree": 4, "disagree": 0}, "on_each_pair's_order": {"agree": 4, "disagree": 1, "too_close_to_tell": 1}, "mean_difference": -0.175, "mean_absolute_difference_as_percent_of_the_mean_size": 1.7, "mean_absolute_difference_in_changes_between_members_as_percent_of_their_mean_size": 25.0}, "PBEsol against r²SCAN+rVV10": {"on_each_member's_sign": {"agree": 4, "disagree": 0}, "on_each_pair's_order": {"agree": 5, "disagree": 0, "too_close_to_tell": 1}, "mean_difference": 0.55, "mean_absolute_difference_as_percent_of_the_mean_size": 2.5, "mean_absolute_difference_in_changes_between_members_as_percent_of_their_mean_size": 16.7}, "LDA against r²SCAN+rVV10": {"on_each_member's_sign": {"agree": 3, "disagree": 0}, "on_each_pair's_order": {"agree": 2, "disagree": 1}, "mean_difference": -0.167, "mean_absolute_difference_as_percent_of_the_mean_size": 1.7, "mean_absolute_difference_in_changes_between_members_as_percent_of_their_mean_size": 114.3}}}]}